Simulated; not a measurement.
{"formula": "ZrTiPd2", "space_group": "P2_1/m", "property": "magnetic moments under pressure", "method": {"name": "r²SCAN, from cells of slightly less and more volume with the shape and atoms relaxed, at 0 K", "program": "dft", "known_error": "In our tests of r²SCAN on three strongly magnetic metals, the net moment's fall with pressure was within 12% of the measured one in two of them, but three times too small in YFe₂, and in 29 crystals whose d ln m/d ln V was 1 or more, another meta-GGA found no magnetic order in half, and typically differed by a factor of two in the rest."}, "notes": ["The remaining notes are on the crystal's structure and ground state.", "r²SCAN can give a metal moments that are too large, or that the real one lacks, and can choose the wrong order."], "structure": {"cell": {"a": 5.613, "b": 4.65, "c": 5.813, "beta": 116.18}, "sites": [["Zr", "2e", 0.2012, 0.25, 0.3819], ["Ti", "2e", 0.2097, 0.25, 0.8876], ["Pd", "2e", 0.6758, 0.25, 0.3207], ["Pd", "2e", 0.6874, 0.25, 0.8415]], "relaxed_in": "r²SCAN", "starting_structure": "a calculated one from the Alexandria database"}, "values": {"log_moment_slope_with_log_volume": 1.77, "hydrostatic_bulk_modulus_GPa": 140}, "ground_state": {"method": "r²SCAN", "program": "dft", "energy_above_hull_meV_per_atom": 53, "magnetic_order": "antiferromagnetic"}, "notes_on_the_results": {"notes": ["With 2% less and more volume (steps of 0.02 in ln V), and the shape and atoms relaxed, in the same magnetic order, the pressure changes by +2.95 and −2.66 GPa, which is a bulk modulus of 140 GPa. Each 1% of volume changes a by 0.11%, b by 0.19% and c by 0.46%, and the angles too.", "The integral of the spin density's size, which is 0.28 μB per atom, changes by −3.65% when squeezed and by +3.42% when stretched, so d ln m/d ln V is 1.77.", "The remaining notes are on the crystal's structure and ground state.", "The crystal's relaxation began in space group Cmcm with 8 atoms in the primitive cell, and didn't keep that symmetry."]}, "run_times": {"this_property": ["r²SCAN relaxation in a fixed cell, 9 runs (16 atoms, 324 k-points, spin-polarised): from 33 s (2 steps) to 90 s (4 steps) on 16 vCPUs, summing to 8.5 min."]}}